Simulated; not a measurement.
{"formula": "Na2S", "space_group": "Fm-3m", "property": "the elastic constants, and the bulk, shear and Young's moduli", "method": {"name": "small strains, starting from the crystal as relaxed in optB86b-vdW", "program": "VASP 6.6.1", "run_in": "optB86b-vdW", "as_run": ["VASP strained the relaxed crystal, in optB86b-vdW."], "in_general": "The cell is strained slightly along each independent direction, its atoms are relaxed, and the elastic constants are read from the stresses, in the ground state's own method and magnetic order. The moduli are Hill's means for a dense polycrystal at 0 K. They say how a perfect crystal gives at first, and nothing of when it yields or breaks. Our DFT code, VASP or ABINIT gives the forces and stresses, and our own scripts fit the constants to them. Outside our DFT code they also relax the atoms, and they correct VASP's stress for its cutoff."}, "notes": ["VASP strained the relaxed crystal, in optB86b-vdW."], "values": {"bulk_modulus_in_GPa": 29, "shear_modulus_in_GPa": 18, "Young's_modulus_in_GPa": 46}, "structure": {"cell": {"a": 6.521}, "sites": [["Na", "8c", 0.25, 0.25, 0.25], ["S", "4a", 0, 0, 0]], "relaxed_in": "optB86b-vdW", "starting_structure": "a measured one from the Crystallography Open Database"}, "notes_on_the_results": {"notes": ["Elastic constants in GPa (atoms relaxed under strains of about 1%): C₁₁ = 55.0, C₁₂ = 16.7, C₄₄ = 18.0.", "A polycrystal, by Hill's mean: bulk modulus 29.5 GPa, shear modulus 18.5 GPa, Young's modulus 45.9 GPa, Poisson's ratio 0.24."]}, "run_times": {"this_calculation": ["The learned potential PET-OMat, finite-difference Hessian to precondition DFT's relaxation, 2 runs (3 atoms): 9 to 10 s each on 4 vCPUs (AMD EPYC).", "VASP, optB86b-vdW relaxation in a fixed cell for the elastic constants, 2 runs (3 atoms, 7×7×7 k-mesh, 2 steps): 25 to 45 s each on 16 vCPUs (AMD EPYC).", "Together these used 20 vCPU-minutes."]}}